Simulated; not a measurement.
{"formula": "BaSr3F8", "space_group": "Pm-3m", "property": "band gap under pressure", "method": {"name": "r²SCAN, from cells of slightly less and more volume with the shape and atoms relaxed, at 0 K", "program": "dft", "known_error": "In our tests of r²SCAN on nine mostly stiff crystals without moments, the gap's dE/d ln V was on average 1.0 eV from the measured one and its dE/dP 7 meV per GPa, though a soft crystal's error per GPa can be many times that."}, "notes": ["The remaining notes are on the crystal's structure and ground state.", "The gap of a halide in r²SCAN is typically 25 to 35% too narrow, by our tests."], "structure": {"cell": {"a": 5.894}, "sites": [["Ba", "1a", 0, 0, 0], ["Sr", "3c", 0, 0.5, 0.5], ["F", "8g", 0.2574, 0.2574, 0.2574]], "relaxed_in": "r²SCAN", "starting_structure": "a calculated one from the Alexandria database"}, "values": {"gap_slope_with_pressure_meV_per_GPa": 52.7, "gap_slope_with_log_volume_eV": -3.71, "least_direct_gap_slope_with_log_volume_eV": -5.08, "hydrostatic_bulk_modulus_GPa": 70.4}, "ground_state": {"method": "r²SCAN", "program": "dft", "energy_above_hull_meV_per_atom": 14, "band_gap_eV": 7.24, "magnetic_order": "none"}, "notes_on_the_results": {"notes": ["With 2% less and more volume (steps of 0.02 in ln V), and the shape and atoms relaxed, the pressure changes by +1.47 and −1.34 GPa, which is a bulk modulus of 70.4 GPa.", "The r²SCAN gap changes by +74 meV when squeezed and by −75 meV when stretched, so dE/d ln V is −3.71 eV and dE/dP is 52.7 meV per GPa.", "The least direct gap changes by +102 meV when squeezed and by −101 meV when stretched, so its dE/d ln V is −5.08 eV and its dE/dP is 72.2 meV per GPa."]}, "run_times": {"this_property": ["r²SCAN relaxation in a fixed cell, 3 runs (12 atoms, 256 k-points): from 13 s (1 step) to 14 s (3 steps) on 4 vCPUs (AMD EPYC), summing to 41 s.", "r²SCAN single point with band energies, 3 runs (12 atoms, 54 k-points, bands at 26 k-points): 9 to 11 s each on 4 vCPUs (AMD EPYC), summing to 30 s.", "Together these used 4.7 vCPU-minutes."]}}